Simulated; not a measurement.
{"formula": "ScHf3N2", "space_group": "P-3m1", "property": "relaxed structure and formation energy", "method": {"name": "r²SCAN", "program": "dft", "known_error": "On compounds other than oxides and halides in our tests, it missed measured formation enthalpies by 0.06 eV per atom and volumes by 1.6% on average. Its competing phases and elements may have used any of our builds. Put on one zero, their energies agreed within 0.13 meV per atom in nine of ten, but about one magnetic run in fifty ended in another state."}, "notes": ["A learned potential took the relaxation's first steps, and DFT finished it. No distortion of lower symmetry was looked for, except any that an order of spins or orbitals brings, so the crystal may be unstable against one.", "The values with spin–orbit coupling rest on a further run, with no atom moved. All the others leave it out.", "The hull is built from a list of measured and predicted phases of these elements, in the same method. Most of those were relaxed by a learned potential and then loosely by DFT, which in a few left the potential's cell as it was.", "In our tests the cohesive energies of 22 transition metals missed by 0.4 eV per atom on average, and a compound carries its elements' errors in proportion.", "The states at the Fermi level are averaged over about 0.1 eV.", "A label such as N1 counts that element's sites, in the structure's order.", "The formation energy is relative to hcp Sc (ferromagnetic in r²SCAN, unlike the real metal; the moments lower that metal by about 40 meV per Sc atom), hcp Hf and N₂ molecules.", "Our list of phases has no other structure of this formula, so none was compared."], "values": {"formation_energy_eV_per_atom": -1.341, "energy_above_hull_meV_per_atom": 100, "cohesive_energy_eV_per_atom": 6.79, "band_gap_eV": 0.0, "states_at_fermi_level_per_eV_per_atom": 0.79, "unenhanced_sommerfeld_coefficient_mJ_per_K2_per_mol_of_atoms": 1.85, "density_g_per_cm3": 10.79, "volume_Å3_per_atom": 15.61, "magnetic_order": "none", "formation_energy_with_spin_orbit_eV_per_atom": -1.344, "band_gap_with_spin_orbit_eV": 0.0, "states_at_fermi_level_with_spin_orbit_per_eV_per_atom": 0.71, "dimensions_of_bonding": 3, "is_polar": false, "nearest_neighbours_Å": {"Hf–N": 2.24, "Sc–N": 2.26}, "neighbours": {"Sc": "3 N at 2.26 Å and 12 Hf (3 at 3.13, 6 at 3.23 and 3 at 3.26 Å)", "Hf": "3 N (2 at 2.24 and 1 at 2.25 Å), 8 Hf at 3.11 to 3.28 Å and 4 Sc (1 at 3.13, 2 at 3.23 and 1 at 3.26 Å)", "N1": "6 Hf at 2.25 Å [NHf₆ octahedron]", "N2": "4 Hf at 2.24 Å and 2 Sc at 2.26 Å [NHf₄Sc₂ octahedron]"}, "lowest_mixture_of_other_formulas": [{"formula": "Hf3N", "space_group": "P6_322", "share_of_atoms": 0.444, "formation_energy_eV_per_atom": -1.051, "structure_is_from": "Alexandria"}, {"formula": "Sc5HfN6", "space_group": "C2/m", "share_of_atoms": 0.4, "formation_energy_eV_per_atom": -2.196, "structure_is_from": "Alexandria"}, {"formula": "Hf6N", "space_group": "P-31c", "share_of_atoms": 0.156, "formation_energy_eV_per_atom": -0.611, "structure_is_from": "OQMD"}], "energy_above_that_mixture_meV_per_atom": 100}, "structure": {"cell": {"a": 6.456, "c": 5.189}, "sites": [["Sc", "2d", "1/3", "2/3", 0.2448], ["Hf", "6i", 0.1671, 0.8329, 0.7602], ["N", "1a", 0, 0, 0], ["N", "3e", 0.5, 0, 0]], "relaxed_in": "r²SCAN", "before_relaxation": {"source": "a calculated one from the Alexandria database", "space_group": "P-3m1", "cell": {"a": 6.473, "c": 5.211}, "sites": [["Sc", "2d", "1/3", "2/3", 0.2456], ["Hf", "6i", 0.1673, 0.8327, 0.7613], ["N", "1a", 0, 0, 0], ["N", "3e", 0.5, 0, 0]]}}, "notes_on_the_results": {"notes": ["Through its 3 N, Sc shares edges with 3 Hf, and corners with 3 Sc (Sc–N–Sc 180°) and 6 Hf. Through its 3 N, Hf shares edges with 1 Sc and 2 Hf, and corners with 2 Sc and 7 Hf (Hf–N–Hf 92 to 180°).", "Weak moments appear on a coarse mesh of k-points, but the finest leaves only a net 0.24 μB in its cell of 12 atoms, which counts as a trace."]}, "run_times": {"relaxation_and_ground_state": ["The learned potential PET-MAD, first guess at the structure, which DFT may not use (12 atoms): 11 s on 4 vCPUs (Intel Xeon).", "r²SCAN single point, 5 runs (12 atoms): from 12 s (180 k-points, spin-polarised, light settings) to 3.1 min (576 k-points, spin-polarised) on 4 vCPUs, summing to 4.3 min.", "r²SCAN relaxation, 2 runs (12 atoms, 243 k-points, spin-polarised, 6 steps): 24 to 33 s each on 16 vCPUs (Intel Xeon).", "r²SCAN single point with band energies (12 atoms, 252 k-points, bands at 169 k-points): 67 s on 4 vCPUs (Intel Xeon Platinum 8259CL).", "r²SCAN single point with density of states (12 atoms, 150 k-points, 1,200-point k-mesh for the density of states): 48 s on 4 vCPUs (Intel Xeon Platinum 8259CL).", "r²SCAN+SOC single point with density of states (12 atoms, 150 k-points, 1,200-point k-mesh for the density of states): 2.3 min on 4 vCPUs (Intel Xeon Platinum 8488C).", "Together these used 50 vCPU-minutes."]}}